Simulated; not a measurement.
{"formula": "Fe2CrSe4", "space_group": "P-1", "property": "electric field gradients and quadrupole couplings", "method": {"name": "r²SCAN", "program": "dft", "known_error": "In our tests on 74 crystals, none a known magnet or with a U, 83 quadrupole couplings lay typically 10% from the measured ones, but small ones can be far off, and in four salts with nearly degenerate d orbitals Fe's Mössbauer splittings were mostly 1.6 to 3 times too large."}, "notes": ["The gradients are for atoms at rest. Vzz is the tensor's principal value of largest size. A coupling is the size of eQVzz/h, for the isotope's tabulated quadrupole moment Q (Stone, IAEA, INDC(NDS)-0833, 2021). A site's number counts its element's sites in the structure's order.", "The gradients are those of the magnetic state, whose order, uneven filling of the orbitals or slight distortion can give a site a gradient or an asymmetry that the structure's symmetry forbids. Where it makes a site's atoms differ, the largest is given. An NQR line leaves out the hyperfine field of that order, which would split it.", "The remaining notes are on the crystal's structure and ground state.", "r²SCAN's large moments can open a gap in a chalcogenide or pnictide of Fe, Co or Ni that is really a metal, as FeSe is, though a real gap may also be over twice as wide.", "r²SCAN can choose the wrong magnetic order, or give one to a crystal that really has none."], "caution": "Some of these results are doubtful; see the notes after them.", "structure": {"cell": {"a": 3.724, "b": 6.323, "c": 6.627, "alpha": 65.07, "beta": 77.1, "gamma": 86.34}, "sites": [["Fe", "2i", 0.3548, 0.3287, 0.4554], ["Cr", "1a", 0, 0, 0], ["Se", "2i", 0.0893, 0.4414, 0.7766], ["Se", "2i", 0.396, 0.0356, 0.2576]], "relaxed_in": "r²SCAN", "starting_structure": "a calculated one from the Alexandria database"}, "values": {"sites": {"Fe": {"Vzz_1e21_V_per_m2": 4.99, "asymmetry": 0.95}, "Cr": {"Vzz_1e21_V_per_m2": 1.59, "asymmetry": 0.21, "Vzz_axis": "at 25° to its shortest bond (to Se)", "isotope": "53Cr", "quadrupole_coupling_size_MHz": 5.78, "highest_NQR_line_MHz": 2.91}, "Se1": {"Vzz_1e21_V_per_m2": 3.93, "asymmetry": 0.74}, "Se2": {"Vzz_1e21_V_per_m2": -6.18, "asymmetry": 0.27}}}, "ground_state": {"method": "r²SCAN", "program": "dft", "energy_above_hull_meV_per_atom": 90, "magnetic_order": "antiferromagnetic"}, "notes_on_the_results": {"notes": ["By Löwdin's projections, Cr's d orbitals hold 4.74 electrons, and dxy + dx²−y² − (dxz + dyz)/2 − dz² is +0.05, with z along the axis of Vzz. These counts move charge from anions to cations, so they compare only between sites with like neighbours, and to about 0.03 electron. A positive imbalance makes Vzz more positive, but uneven p orbitals, which aren't counted, often outweigh it.", "Where the asymmetry is near 1, Vzz's sign and axis say little.", "The remaining notes are on the crystal's structure and ground state.", "The crystal's relaxation began in space group C2/m with 7 atoms in the primitive cell, and didn't keep that symmetry.", "Another structure of this formula, one from the Materials Project in space group Cm, lies 19 meV per atom below the crystal."]}, "run_times": {"this_property": ["r²SCAN single point with electric field gradients (14 atoms, 150 k-points, spin-polarised): 47 s on 16 vCPUs (Intel Xeon).", "r²SCAN single point (14 atoms, 150 k-points, spin-polarised): 44 s on 16 vCPUs (AMD EPYC).", "Together these used 24 vCPU-minutes."]}}